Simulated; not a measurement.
{"formula": "Ag3Au8In", "space_group": "P2/m", "property": "orbital make-up of the electronic states", "method": {"name": "r²SCAN, with Löwdin's projections of the states", "program": "our DFT code", "known_error": "In our tests on 61 crystals, our DFT code and VASP agreed within 0.05 eV on a centre and 1 point on a share nine times in ten, but another choice of orbitals often changes a share by 10 to 60% of itself, and typically moves a centre by 0.1 eV, or by 0.3 for an early metal's d and 0.7 for a metal's p."}, "notes": ["Our DFT code projects the states on free atoms' orbitals, made orthogonal by Löwdin's method, and our own script averages over energy, so counts and shares are approximate.", "A shell's centre is the mean energy of the middle 80% of its filled states, over all its element's atoms, and its marks are the means around their 10% and 90% points. Its count includes its share of the bonds, so a formally empty shell has one too.", "Energies are from the Fermi level, and states are counted down to −12 eV, or −17 for In 5s and In 5p. A shell may have gaps between its marks, so its centre is a mean and needn't be a level. Weight in a distant band can pull a mark far out, and the centre too.", "Densities of states are of both spins, and are converged to about 5%, except beside narrow peaks and in dips. Those at the Fermi level are averaged over about 0.1 eV, so beside a steep edge they take in its tail.", "These states are calculated without spin–orbit coupling, which would split Au 5d and In 5p."], "caution": "Some of these results are doubtful; see the notes after them.", "values": {"filled_shells": {"Ag 4d": {"electrons_per_atom": 9.9, "centre_eV": -4.69, "lower_mark_eV": -6.3, "upper_mark_eV": -3.0}, "Au 5d": {"electrons_per_atom": 9.8, "centre_eV": -4.43, "lower_mark_eV": -6.3, "upper_mark_eV": -2.6}, "In 5s": {"electrons_per_atom": 1.4, "centre_eV": -6.22, "lower_mark_eV": -9.1, "upper_mark_eV": -1.0}, "In 5p": {"electrons_per_atom": 2.5, "centre_eV": -4.17, "lower_mark_eV": -7.3, "upper_mark_eV": -0.5}}, "states_at_the_fermi_level_per_eV_per_atom": 0.26, "mean_states_per_eV_per_atom_in_ranges_from_the_fermi_level": {"−1.5 to 0 eV": 0.27, "−0.3 to 0 eV": 0.28, "0 to 0.3 eV": 0.27, "0 to 1.5 eV": 0.26}, "shares_at_the_fermi_level_percent": {"Au 5d": 21, "In 5p": 14, "Ag 4d": 4, "In 5s": 4, "the rest": 56}, "states_at_the_fermi_level_per_eV_per_atom_of_its_element": {"Ag 4d": 0.044, "Au 5d": 0.082, "In 5s": 0.13, "In 5p": 0.45}}, "structure": {"cell": {"a": 5.081, "b": 5.874, "c": 7.133, "beta": 90.28}, "sites": [["Ag", "1a", 0, 0, 0], ["Ag", "2m", 0.3351, 0, 0.3327], ["Au", "2j", 0.5, 0.2474, 0], ["Au", "2n", 0.3323, 0.5, 0.3353], ["Au", "4o", 0.1662, 0.2467, 0.6662], ["In", "1b", 0, 0.5, 0]], "relaxed_in": "r²SCAN", "starting_structure": "a calculated one from the Alexandria database"}, "ground_state": {"method": "r²SCAN", "program": "our DFT code", "energy_above_hull_meV_per_atom": 13, "magnetic_order": "none"}, "notes_on_the_results": {"notes": ["Within 1.5 eV of the Fermi level the density of states, per eV and atom and averaged over about 0.1 eV, is highest (0.29) at −0.25 eV. Within 1.5 eV of the Fermi level it is lowest (0.25) at +1.25 eV.", "The rest of the states lies in shells that aren't named, such as most elements' outer s, or in no orbital, as between the atoms. At the Fermi level it is so large that the named shells are a poor description. Most metals' empty p shells aren't projected on, so their neighbours' counts and shares take in part of that weight."]}, "run_times": {"this_property": ["Our DFT code, r²SCAN single point with density of states (12 atoms, 210 k-points, 1,287-point k-mesh for the density of states): 36 s on 16 vCPUs (AMD EPYC)."]}}